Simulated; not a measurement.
{"formula": "SrCN2", "space_group": "R-3m", "property": "relaxed structure and ground state", "method": {"name": "r²SCANh", "program": "dft", "in_general": "The crystal is relaxed with density functional theory in a plane-wave PAW code, using r²SCANh, a hybrid of r²SCAN with a tenth of exact exchange, with spin. DFT starts from a learned potential's guess (PET-MAD or PET-OMat) where that lies near the starting structure, and from the starting structure too where the guess goes far. A few collinear magnetic orders are tried wherever a moment survives, and the relaxation keeps the starting symmetry unless such an order lowers it. All this is at 0 K, for perfectly ordered crystals, without zero-point energy, spin–orbit coupling, a Hubbard U or long-range dispersion forces. Here r²SCAN relaxes each crystal first and searches its magnetic orders. r²SCANh then relaxes it again on a coarser k-mesh, and its energy is corrected to the usual mesh by the change that r²SCAN shows between the two. That leaves an error of about 2 meV per atom in an insulator, and up to 20 in a metal. Where both functionals give a crystal no moments and a gap of over 0.15 eV, and r²SCAN shows that the coarser mesh displaces its structure, that is corrected in the same way."}, "values": {"volume_Å3_per_atom": 17.15, "density_g_per_cm3": 3.09, "formation_energy_eV_per_atom": -0.977, "band_gap_eV": 4.21, "least_direct_gap_eV": 5.18, "magnetic_order": "none"}, "structure": {"cell": {"a": 3.971, "c": 15.07}, "sites": [["Sr", "3a", 0, 0, 0], ["C", "3b", 0, 0, 0.5], ["N", "6c", 0, 0, 0.4186]], "relaxed_in": "r²SCANh", "starting_structure": "a measured one from the Crystallography Open Database", "before_relaxation": {"space_group": "R-3m", "cell": {"a": 3.973, "c": 15.028}, "sites": [["Sr", "3a", 0, 0, 0], ["C", "3b", 0, 0, 0.5], ["N", "6c", 0, 0, 0.418]]}}, "measured": ["Measured at an unlisted temperature: a = 3.973 Å and c = 15.028 Å (Liao and Dronskowski, Acta Crystallographica E, 2004; COD 2204347). The relaxed volume is 0.2% larger. In the measured cell, the relaxed fractional coordinates put every atom within 0.01 Å of its measured place."], "notes_on_the_results": {"notes": ["Relaxed SrCN₂: space group R-3m, 4 atoms in the primitive cell, 17.15 Å³ per atom, 3.09 g/cm³", "Neighbours: Sr has 6 N at 2.63 Å [SrN₆ octahedron, angles 82 to 98°]. C has 2 N at 1.23 Å (180° apart). N has 1 C at 1.23 Å and 3 Sr at 2.63 Å. The shortest Sr–Sr distance is 3.97 Å.", "Formation energy: −0.977 eV per atom, from fcc Sr (space group Fm-3m, ferromagnetic in the lowest state that our search found in r²SCANh, unlike the real metal; the moments lower it by about 15 meV per atom), graphite (space group P6_3/mmc) and N₂ molecules.", "Magnetism: no moments.", "r²SCAN had relaxed the crystal to 17.19 Å³ per atom.", "Band gap (r²SCANh): 4.21 eV, indirect, from the zone-boundary point k = (0, 0, 1.5) to Γ. The least direct gap is 5.18 eV, at a point near k = (0.02, 0, 0.67). On this structure r²SCAN's gap is 3.54 eV, and its least direct gap is 4.50 eV. Here k is in the reciprocal axes of the conventional cell."]}, "run_times": {"this_calculation": ["r²SCAN single point, 4 runs (4 atoms): from 3 s to 5 s (both of those: 675 k-points) on 4 vCPUs, summing to 15 s.", "r²SCAN relaxation (4 atoms, 196 k-points, 6 steps): 7 s on 4 vCPUs (Intel Xeon 6975P-C).", "r²SCANh relaxation (4 atoms, 49 k-points, 4 steps): 23 s on 16 vCPUs (Intel Xeon).", "r²SCAN single point with band energies, 3 runs (4 atoms, 196 k-points): from 3 s (bands at 13 k-points) to 4 s (bands at 99 k-points) on 4 vCPUs (AMD EPYC), summing to 10 s.", "r²SCANh single point with band energies (4 atoms, 108 k-points, bands at 2 k-points): 4 s on 16 vCPUs (AMD EPYC).", "Together these used 9.3 vCPU-minutes."]}}